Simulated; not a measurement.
{"formula": "Li8CrS6", "space_group": "P6_3cm", "property": "refractive index and optical absorption", "method": {"name": "r²SCAN by independent particles, moved to HSE06's gap, without excitons, local fields, phonons or spin–orbit coupling", "program": "dft", "known_error": "We have no test on magnets, and in our tests on 54 other crystals with direct gaps over 1.2 eV, it missed the refractive index measured below the gap by 3% on average."}, "notes": ["In a magnet one shift for all transitions is crude, and those within an ion's own shell, which colour many such crystals, are missing.", "HSE06 can open a false gap in a magnetic chalcogenide, pnictide or intermetallic compound of V, Cr, Fe, Co or Ni that is really a metal, or make a real gap far too wide: in one of our tests three times the measured one.", "The onsets share the error of HSE06's gap. In our tests on 44 magnetic insulators of 3d metals, HSE06 missed the measured gap, mostly an edge of absorption, by 0.7 eV on average, and was usually too wide.", "The remaining notes are on the crystal's structure and ground state.", "r²SCAN can choose the wrong magnetic order, or give one to a crystal that really has none."], "caution": "The crystal's structure or ground state is in some doubt; see the notes after the results.", "values": {"refractive_index_at_long_wavelengths": 2.11, "electronic_permittivity": 4.44, "refractive_index_at_589_nm": 2.32, "refractive_index_at_589_nm_by_polarisation": {"across c": 2.36, "along c": 2.24}, "birefringence_at_long_wavelengths": 0.054, "birefringence_at_589_nm": 0.119, "abbe_number": null, "onset_of_direct_absorption_at_1_per_μm_eV": 2.33, "onset_above_band_gap_eV": 0.01, "onset_of_direct_absorption_at_10_per_μm_eV": 2.55, "direct_absorption_at_589_nm_per_μm": 0, "efficiency_of_an_ideal_solar_cell_0.5_μm_thick_by_direct_absorption_percent": 15.1}, "structure": {"cell": {"a": 6.828, "c": 13.244}, "sites": [["Li", "4b", "1/3", "2/3", 0], ["Li", "6c", 0.3176, 0, 0.138], ["Li", "6c", 0.3749, 0, 0.7725], ["Cr", "2a", 0, 0, 0.4044], ["S", "2a", 0, 0, 0.2362], ["S", "4b", "1/3", "2/3", 0.1865], ["S", "6c", 0.3044, 0, 0.9526]], "relaxed_in": "r²SCAN", "starting_structure": "a calculated one from the Materials Project"}, "ground_state": {"method": "r²SCAN", "program": "dft", "energy_above_hull_meV_per_atom": 75, "magnetic_order": "ferromagnetic", "kind_of_order_is_decided_in_this_method": false}, "notes_on_the_results": {"notes": ["Every transition is moved up by 0.96 eV, which makes the least direct gap 2.32 eV, as in HSE06. That is also its band gap.", "The transition across r²SCAN's least direct gap, at M, is weak: its Kane energy 2|p|²/m is 0.28 eV, as a mean over polarisations (0.33 across c and 0.16 along c). That is summed over the 4 transitions within about 0.03 eV of the lowest. The first transition at that point whose mean Kane energy is 1 eV or more lies 2.01 eV higher.", "Up to 9 eV, the mean ε₂, smoothed by 0.1 eV, has peaks of 2.3 at 2.6 eV, 3.7 at 4.8 eV, 3.5 at 6.2 eV and 4.3 at 7.1 eV.", "The mean index rises by 0.2293 from 656 to 486 nm, for an Abbe number of 5.8, which doesn't count, since the crystal absorbs at or near those wavelengths.", "Sunlight (AM1.5G) offers 8.6 mA/cm² above the band gap of 2.32 eV, of which a film 500 nm thick on a mirror, with no reflection at its front, absorbs 8.1. With only the radiative loss of a perfect absorber with that gap, a film's efficiency would be 15.1%.", "The remaining notes are on the crystal's structure and ground state.", "The magnetic order is undecided, since the lowest states are too close to rank with confidence.", "The gap depends on the order: in r²SCAN and on the same k-points, another state, with opposed spins and no net moment, has a gap that is 0.06 eV wider.", "Without a U, the gap in r²SCAN of a compound with moments on an open d shell can be several times too narrow."]}, "run_times": {"this_property": ["HSE06 single point with band energies (30 atoms, 18 k-points, bands at 3 k-points, spin-polarised): 2.2 min on 16 vCPUs (Intel Xeon).", "r²SCAN single point with independent-particle optics (30 atoms, 144 k-points, 192 bands, k·p interpolation between the k-points, spin-polarised): 2.1 min on 16 vCPUs (Intel Xeon).", "r²SCAN single point with independent-particle optics (30 atoms, 144 k-points, 1 k-point for the optics, 51 empty bands, spin-polarised): 79 s on 16 vCPUs (Intel Xeon).", "Together these used 91 vCPU-minutes."]}}